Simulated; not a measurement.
{"material": "amorphous Be₀.₇Mg₀.₃O₁ on GaN", "family": "amorphous insulators on GaN and silicon carbide", "design": {"channel": "GaN", "host": "Be", "guest": "Mg", "share": 0.3, "nitrogen": 0}, "what": "one cell of amorphous Be₀.₇Mg₀.₃O₁", "formula": "Be51Mg22O73", "method": "Quenched from the melt with the learned potential PET-MAD, which also gave the vibrations, and relaxed with its cell in r²SCAN (our DFT code). The gap with vibrations is from one snapshot, so its difference from the gap at rest is noisy. A gap is at Γ. It passes over one filled level for every 20 anions, and up to as many empty ones that are spread over fewer than ten atoms. The optical permittivity is from r²SCAN in VASP.", "check_against_measurements": {"summary": "Barriers for holes were compared with 18 photoemission values from three groups, mostly of simple oxides on GaN. A change of insulator within one group's values was 0.63 eV off, against 1.03 eV for predicting no change, but among the metal oxides alone it was hardly better than predicting no change. Barriers for electrons failed the same check (1.6 eV off, no better than no change), and oxynitrides, the interface's own dipole and the other properties are unchecked.", "properties": {"barrier for holes": {"bar": "missed, with an error in a change of 0.63 eV, where 0.5 was allowed and predicting no change gives 1.03", "least_change_taken_as_resolved": "0.65 eV"}}, "failed": {"barrier for electrons": "an error in a change of 1.63 eV, against a bar of 0.50 and 1.60 for predicting no change"}}, "known_limit": "Against 12 measured cases on GaN and SiC, ten of this method's conduction edges were within about 0.8 eV, as often high as low. MgO's was about 3 eV too low, and that of an oxide of Al and Ti 1.5 eV too high. So a change in the barrier for electrons between insulators was no better than predicting none.", "caveats": ["By our own rule, a cell is partly crystallised if its cations' strongest Bragg peak is over half a perfect crystal's. Glassy ones have 0.15 to 0.4 of it, and some lie between.", "The hybrid's gaps of these glasses can miss those of real films by about 2 eV either way. Silica's is 9.9 eV against a measured 8.9 (Afanas'ev and Stesmans, 2000), and MgO's barriers on GaN are 2.3 eV for holes and 0.1 for electrons, against a measured 1.2 and 2.8 (Supardan and colleagues, 2019)."], "quench_ps": 15.6, "partly_crystallised": false, "density_g_cm3": 2.594, "optical_permittivity_zz": 2.684, "gap_ev": {"r2scan": 4.609, "hse06": 5.694, "dielectric_dependent_pbe0": 7.638, "dielectric_dependent_pbe0_with_vibrations": 7.389}, "cations": {"Be": {"anions_around": 3.51, "median_bond_angstrom": 1.598}, "Mg": {"anions_around": 4.955, "median_bond_angstrom": 2.053}}, "largest_force_left_ev_angstrom": 0.065, "structure_from_learned_potential": {"lattice_angstrom": [[11.209, 0.0, 0.0], [0.0, 11.209, 0.0], [0.0, 0.0, 11.209]], "sites_fractional": [["O", 0.8595, 0.0277, 0.7686], ["Mg", 0.4622, 0.9543, 0.6982], ["Be", 0.4182, 0.3855, 0.6103], ["Be", 0.6788, 0.1474, 0.7175], ["O", 0.1109, 0.4069, 0.4271], ["O", 0.6926, 0.4475, 0.9784], ["Be", 0.7373, 0.1058, 0.4822], ["Be", 0.1032, 0.5169, 0.3312], ["Mg", 0.1835, 0.6673, 0.8973], ["Be", 0.5866, 0.7544, 0.582], ["O", 0.2761, 0.9587, 0.3174], ["O", 0.4065, 0.9181, 0.865], ["O", 0.7047, 0.4094, 0.5952], ["Be", 0.8518, 0.8333, 0.1384], ["O", 0.6005, 0.6764, 0.9289], ["Be", 0.732, 0.2815, 0.1825], ["Be", 0.3754, 0.0035, 0.2315], ["Mg", 0.1333, 0.8317, 0.0729], ["O", 0.9691, 0.2323, 0.7988], ["O", 0.0528, 0.2695, 0.0852], ["O", 0.9135, 0.2724, 0.3931], ["Be", 0.118, 0.9571, 0.6796], ["Be", 0.4227, 0.5825, 0.4538], ["O", 0.6311, 0.0248, 0.9705], ["O", 0.598, 0.5172, 0.7668], ["Mg", 0.5593, 0.9849, 0.3984], ["Be", 0.6115, 0.5179, 0.6257], ["Be", 0.5802, 0.5813, 0.2751], ["Be", 0.9915, 0.3912, 0.1108], ["O", 0.9426, 0.8394, 0.0166], ["Be", 0.9781, 0.7423, 0.3159], ["O", 0.0636, 0.0633, 0.6065], ["O", 0.0164, 0.8604, 0.6861], ["O", 0.6447, 0.157, 0.3938], ["O", 0.3518, 0.3406, 0.2104], ["O", 0.0569, 0.6378, 0.3806], ["Be", 0.4044, 0.8065, 0.2187], ["O", 0.1731, 0.8214, 0.4648], ["Be", 0.1797, 0.1152, 0.1241], ["O", 0.6359, 0.0065, 0.2345], ["Be", 0.7362, 0.6942, 0.2276], ["Be", 0.9415, 0.1881, 0.0829], ["Be", 0.8267, 0.5097, 0.9425], ["Mg", 0.9697, 0.609, 0.1004], ["Be", 0.1623, 0.6835, 0.4907], ["Be", 0.2488, 0.3109, 0.7545], ["Be", 0.7458, 0.6209, 0.4758], ["O", 0.655, 0.851, 0.4807], ["Mg", 0.0136, 0.9253, 0.4835], ["Be", 0.6863, 0.6922, 0.0367], ["O", 0.3355, 0.4119, 0.719], ["O", 0.743, 0.4115, 0.217], ["O", 0.3387, 0.6268, 0.8157], ["Be", 0.1617, 0.1583, 0.5811], ["Be", 0.0316, 0.326, 0.7081], ["Be", 0.383, 0.491, 0.8313], ["Be", 0.2195, 0.6348, 0.181], ["O", 0.684, 0.6467, 0.5957], ["O", 0.5997, 0.0427, 0.747], ["Mg", 0.6135, 0.2815, 0.5147], ["Mg", 0.0713, 0.3275, 0.916], ["O", 0.2276, 0.5193, 0.2562], ["O", 0.2501, 0.1226, 0.4836], ["Be", 0.19, 0.0793, 0.3523], ["O", 0.0076, 0.466, 0.223], ["Mg", 0.4604, 0.7521, 0.8646], ["Mg", 0.5495, 0.3126, 0.9947], ["Be", 0.911, 0.123, 0.8562], ["Be", 0.961, 0.9775, 0.0542], ["O", 0.8338, 0.0081, 0.463], ["O", 0.8414, 0.2001, 0.1729], ["O", 0.8229, 0.6468, 0.9891], ["O", 0.6757, 0.2296, 0.829], ["O", 0.2834, 0.7472, 0.2285], ["Mg", 0.8714, 0.4286, 0.3257], ["O", 0.8149, 0.8057, 0.8076], ["Mg", 0.736, 0.0665, 0.1026], ["O", 0.093, 0.0076, 0.1082], ["Be", 0.2751, 0.9026, 0.8301], ["Be", 0.0303, 0.9612, 0.2349], ["O", 0.8884, 0.9651, 0.1868], ["O", 0.6767, 0.6509, 0.357], ["O", 0.8774, 0.7085, 0.2201], ["Mg", 0.7082, 0.943, 0.8416], ["O", 0.4601, 0.4554, 0.9382], ["Be", 0.5789, 0.1388, 0.2517], ["O", 0.4449, 0.263, 0.5563], ["O", 0.4394, 0.1181, 0.2713], ["O", 0.2761, 0.599, 0.5196], ["Mg", 0.1741, 0.3401, 0.2556], ["O", 0.2325, 0.2669, 0.8807], ["O", 0.7049, 0.8081, 0.1279], ["O", 0.1915, 0.8386, 0.9103], ["O", 0.9457, 0.3473, 0.5989], ["O", 0.0523, 0.0372, 0.3513], ["O", 0.8405, 0.5121, 0.7976], ["O", 0.4602, 0.538, 0.3193], ["O", 0.0568, 0.6412, 0.5975], ["Mg", 0.8963, 0.1151, 0.3206], ["O", 0.3053, 0.1295, 0.066], ["Be", 0.0042, 0.332, 0.4708], ["O", 0.8994, 0.7813, 0.4497], ["Be", 0.3595, 0.4644, 0.2585], ["O", 0.8596, 0.5374, 0.4752], ["Be", 0.5915, 0.8861, 0.1867], ["Be", 0.3885, 0.1454, 0.5135], ["Mg", 0.4493, 0.0183, 0.0007], ["O", 0.2055, 0.1721, 0.2507], ["O", 0.5233, 0.809, 0.2882], ["O", 0.9481, 0.4533, 0.9984], ["O", 0.4319, 0.9146, 0.136], ["Be", 0.345, 0.2051, 0.2082], ["O", 0.4832, 0.4984, 0.5621], ["O", 0.0714, 0.8291, 0.2532], ["Mg", 0.3954, 0.6507, 0.6452], ["O", 0.2528, 0.9386, 0.6934], ["O", 0.1604, 0.2778, 0.6491], ["Be", 0.9768, 0.5352, 0.801], ["O", 0.0773, 0.4454, 0.7728], ["Be", 0.8373, 0.4315, 0.5699], ["O", 0.5198, 0.7829, 0.7006], ["Be", 0.9015, 0.8987, 0.7511], ["O", 0.4467, 0.0173, 0.5298], ["Be", 0.6955, 0.4813, 0.1129], ["O", 0.7383, 0.1737, 0.5995], ["Be", 0.7906, 0.874, 0.4614], ["Be", 0.2014, 0.8338, 0.3176], ["Be", 0.8995, 0.7463, 0.9146], ["O", 0.6449, 0.6024, 0.1509], ["O", 0.4808, 0.71, 0.4901], ["O", 0.9078, 0.092, 0.9884], ["Be", 0.9625, 0.6442, 0.4881], ["Mg", 0.7139, 0.6575, 0.7768], ["O", 0.4619, 0.1793, 0.9161], ["Be", 0.5754, 0.5302, 0.9076], ["Mg", 0.9094, 0.1505, 0.6382], ["Be", 0.0321, 0.7237, 0.7039], ["O", 0.1396, 0.6489, 0.0687], ["Be", 0.3292, 0.202, 0.949], ["Be", 0.5774, 0.754, 0.3995], ["O", 0.0123, 0.6692, 0.831], ["Mg", 0.292, 0.9408, 0.5061], ["Be", 0.5852, 0.1236, 0.872], ["Mg", 0.1678, 0.4746, 0.5964], ["Mg", 0.7176, 0.3872, 0.7802], ["O", 0.6164, 0.225, 0.141]]}, "structure_after_r2scan": {"lattice_angstrom": [[10.942, 0.145, 0.074], [0.145, 11.156, 0.005], [0.074, 0.005, 11.342]], "sites_fractional": [["O", 0.8457, 0.0373, 0.7581], ["Mg", 0.4578, 0.9656, 0.6954], ["Be", 0.4197, 0.3841, 0.6103], ["Be", 0.7144, 0.1115, 0.724], ["O", 0.114, 0.4035, 0.4238], ["O", 0.6933, 0.4525, 0.981], ["Be", 0.7411, 0.1031, 0.4834], ["Be", 0.1108, 0.5149, 0.3355], ["Mg", 0.1821, 0.662, 0.8968], ["Be", 0.5896, 0.7558, 0.5855], ["O", 0.2772, 0.9569, 0.3132], ["O", 0.4105, 0.925, 0.8648], ["O", 0.7075, 0.4035, 0.606], ["Be", 0.8524, 0.8368, 0.1364], ["O", 0.5986, 0.6848, 0.9303], ["Be", 0.7261, 0.2887, 0.1864], ["Be", 0.3783, 0.0031, 0.2307], ["Mg", 0.1335, 0.8321, 0.0706], ["O", 0.9624, 0.2388, 0.7981], ["O", 0.0631, 0.259, 0.08], ["O", 0.9086, 0.2734, 0.3962], ["Be", 0.1143, 0.9573, 0.678], ["Be", 0.4245, 0.5773, 0.4553], ["O", 0.631, 0.0198, 0.9717], ["O", 0.5887, 0.5137, 0.7739], ["Mg", 0.5655, 0.9817, 0.3975], ["Be", 0.6121, 0.5129, 0.6324], ["Be", 0.5952, 0.5604, 0.2789], ["Be", 0.9878, 0.3792, 0.1109], ["O", 0.9437, 0.842, 0.0142], ["Be", 0.979, 0.7428, 0.3142], ["O", 0.0652, 0.0632, 0.6005], ["O", 0.0098, 0.8648, 0.6904], ["O", 0.6493, 0.1582, 0.3942], ["O", 0.3711, 0.3403, 0.1855], ["O", 0.0613, 0.6366, 0.3788], ["Be", 0.4081, 0.8076, 0.2208], ["O", 0.1744, 0.821, 0.4616], ["Be", 0.1709, 0.1307, 0.1161], ["O", 0.641, 0.0093, 0.2344], ["Be", 0.7336, 0.6978, 0.227], ["Be", 0.9429, 0.1846, 0.0778], ["Be", 0.8274, 0.5111, 0.9436], ["Mg", 0.9711, 0.6025, 0.1013], ["Be", 0.1632, 0.6828, 0.4879], ["Be", 0.2537, 0.3099, 0.7532], ["Be", 0.7444, 0.6181, 0.4772], ["O", 0.6561, 0.8457, 0.4849], ["Mg", 0.0122, 0.9305, 0.4772], ["Be", 0.6855, 0.6962, 0.038], ["O", 0.3452, 0.4079, 0.7245], ["O", 0.7222, 0.4202, 0.2279], ["O", 0.3378, 0.6266, 0.8079], ["Be", 0.1654, 0.1576, 0.5784], ["Be", 0.0329, 0.3262, 0.7095], ["Be", 0.3939, 0.4923, 0.829], ["Be", 0.2248, 0.6316, 0.1787], ["O", 0.684, 0.6406, 0.5987], ["O", 0.5957, 0.0484, 0.7523], ["Mg", 0.6178, 0.2756, 0.5244], ["Mg", 0.0682, 0.3235, 0.9124], ["O", 0.2334, 0.5133, 0.2531], ["O", 0.2495, 0.1233, 0.4755], ["Be", 0.1896, 0.0827, 0.3465], ["O", 0.0081, 0.4561, 0.2207], ["Mg", 0.4477, 0.7506, 0.8668], ["Mg", 0.4965, 0.3239, 0.0445], ["Be", 0.8628, 0.1481, 0.8567], ["Be", 0.9579, 0.9819, 0.0468], ["O", 0.8337, 0.0017, 0.455], ["O", 0.848, 0.2195, 0.1714], ["O", 0.8256, 0.6479, 0.9919], ["O", 0.7206, 0.2089, 0.8381], ["O", 0.289, 0.7422, 0.2274], ["Mg", 0.8668, 0.4273, 0.3249], ["O", 0.8067, 0.8081, 0.8117], ["Mg", 0.7346, 0.0729, 0.0965], ["O", 0.0921, 0.0131, 0.1032], ["Be", 0.2762, 0.9064, 0.8308], ["Be", 0.03, 0.9658, 0.2289], ["O", 0.8859, 0.9706, 0.182], ["O", 0.6772, 0.6474, 0.3579], ["O", 0.8788, 0.7087, 0.2194], ["Mg", 0.654, 0.9071, 0.843], ["O", 0.4513, 0.4695, 0.952], ["Be", 0.5812, 0.1395, 0.2568], ["O", 0.4418, 0.2633, 0.5507], ["O", 0.4383, 0.1184, 0.2721], ["O", 0.2758, 0.5928, 0.5162], ["Mg", 0.1691, 0.344, 0.2457], ["O", 0.233, 0.2617, 0.8756], ["O", 0.7038, 0.8107, 0.1282], ["O", 0.2028, 0.8319, 0.9127], ["O", 0.9532, 0.3479, 0.5967], ["O", 0.0507, 0.0419, 0.3441], ["O", 0.8385, 0.5134, 0.801], ["O", 0.467, 0.5272, 0.3235], ["O", 0.0531, 0.643, 0.5965], ["Mg", 0.8883, 0.1188, 0.3174], ["O", 0.3073, 0.1333, 0.0626], ["Be", 0.0059, 0.3295, 0.4678], ["O", 0.9015, 0.7781, 0.4471], ["Be", 0.3691, 0.4594, 0.2545], ["O", 0.8607, 0.5338, 0.4747], ["Be", 0.5911, 0.8919, 0.1866], ["Be", 0.3891, 0.1463, 0.5056], ["Mg", 0.4518, 0.022, 0.0016], ["O", 0.2077, 0.1784, 0.2468], ["O", 0.5229, 0.8201, 0.2975], ["O", 0.9468, 0.4453, 0.001], ["O", 0.4383, 0.9141, 0.1351], ["Be", 0.3466, 0.2032, 0.2018], ["O", 0.4864, 0.4963, 0.5641], ["O", 0.0719, 0.8312, 0.2508], ["Mg", 0.3919, 0.6476, 0.6428], ["O", 0.2534, 0.9389, 0.6946], ["O", 0.1669, 0.2752, 0.6492], ["Be", 0.9764, 0.5381, 0.7963], ["O", 0.0798, 0.4459, 0.7709], ["Be", 0.839, 0.4291, 0.5708], ["O", 0.5351, 0.7919, 0.7096], ["Be", 0.8875, 0.9066, 0.7542], ["O", 0.4491, 0.0174, 0.5268], ["Be", 0.6929, 0.4862, 0.1119], ["O", 0.7411, 0.1662, 0.6], ["Be", 0.7918, 0.8698, 0.461], ["Be", 0.2026, 0.8325, 0.3145], ["Be", 0.8971, 0.7493, 0.9148], ["O", 0.6419, 0.6079, 0.151], ["O", 0.4775, 0.711, 0.4969], ["O", 0.8967, 0.097, 0.985], ["Be", 0.9622, 0.6441, 0.4859], ["Mg", 0.71, 0.6566, 0.7766], ["O", 0.4729, 0.194, 0.9229], ["Be", 0.5745, 0.5301, 0.9162], ["Mg", 0.9163, 0.1586, 0.6414], ["Be", 0.0274, 0.7275, 0.7028], ["O", 0.1423, 0.6463, 0.0695], ["Be", 0.3326, 0.2006, 0.9432], ["Be", 0.5744, 0.7518, 0.4027], ["O", 0.0114, 0.6708, 0.8288], ["Mg", 0.295, 0.9394, 0.4986], ["Be", 0.5991, 0.1295, 0.8773], ["Mg", 0.1615, 0.472, 0.5932], ["Mg", 0.7186, 0.3784, 0.7921], ["O", 0.6145, 0.2261, 0.147]]}, "run_times": ["r²SCAN and HSE06 on the channel's crystal in our DFT code (4 atoms): 11 s on 16 vCPUs (Intel Xeon).", "melt, quench and vibrations of the glass with PET-MAD, 6 runs (146 atoms): 2,640 to 3,391 s each on 4 vCPUs (AMD EPYC).", "r²SCAN relaxation of the glass in our DFT code, 6 runs (146 atoms): 229 to 534 s each on 16 vCPUs (AMD EPYC, Intel Xeon).", "levels of the glass in our DFT code, once with HSE06 and twice with dielectric-dependent PBE0, 6 runs (146 atoms): 226 to 505 s each on 16 vCPUs (AMD EPYC, Intel Xeon).", "melt and quench of the insulator on the channel with PET-MAD, 10 runs (331 atoms): 996 to 1,962 s each on 16 vCPUs (AMD EPYC, Intel Xeon).", "r²SCAN relaxation of the stack in our DFT code, 10 runs (421 atoms): 362 to 646 s each on 16 vCPUs (AMD EPYC, Intel Xeon)."]}